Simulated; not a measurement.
{"formula": "CaLu2O4", "space_group": "Cmcm", "property": "phonon spectrum", "method": {"name": "harmonic phonons by finite displacements in r²SCAN", "program": "The DFT code for the forces and phonopy 4.13 for the interpolation, with our own scripts for the force constants and sums", "known_error": "In our tests of r²SCAN on insulators without moments, the highest optical frequency at Γ, without any longitudinal shift, was typically 1.3% from the measured one (91 crystals) and the entropy at 298 K 1.2% (62), with nine in ten within about 6 and 4%, but one soft polar mode was 30% too low."}, "notes": ["The force constants are from frozen waves at 12 distinct wavevectors, on a superlattice that is at least 14 Å across.", "The LO–TO splitting is from Born charges and ε∞ found by perturbation theory with r²SCAN.", "The optical frequencies at Γ are without the shift of the longitudinal modes.", "The sums over the modes are given whether or not the crystal survives to each temperature, and leave out anharmonicity and thermal expansion.", "An instability between the calculated wavevectors could be missed, as could a weak one to a uniform strain.", "The Debye temperature is that of a Debye spectrum with the same mean frequency, and can lie far from the usual one, which rests on the sound waves.", "The dispersion's lines are in the reciprocal axes of the conventional cell, and run from Γ up to the wave that doubles the primitive cell. A point with * is interpolated, which is least sure for the lowest branches, and can make a real mode imaginary. At ζ = 0 the longitudinal modes have their shift for that direction.", "Wavevectors q are in the reciprocal axes of the conventional cell. After ≡ comes the shortest equivalent one.", "The remaining notes are on the crystal's structure and ground state.", "The gap in r²SCAN is typically 20 to 30% too narrow, by our tests."], "values": {"has_imaginary_modes": false, "highest_frequency_cm-1": 628, "optical_frequencies_at_gamma_cm-1": [36, 53, 87, 88, 120, 124, 124, 126, 142, 142, 166, 193, 201, 216, 250, 274, 275, 277, 285, 306, 312, 321, 333, 352, 377, 378, 383, 384, 397, 401, 418, 426, 436, 477, 507, 507, 565, 583, 625], "highest_longitudinal_frequency_at_gamma_cm-1": 628, "frequencies_at_zone_boundary_cm-1": {"q = (0, 0, 1/2)": [26, 26, 46, 46, 77, 77, 88, 88, 122, 122, 143, 143, 164, 164, 193, 193, 245, 245, 276, 276, 278, 278, 316, 316, 338, 338, 381, 381, 383, 383, 399, 399, 423, 423, 431, 431, 507, 507, 560, 560, 626, 626], "q = (1, 0, 0) ≡ (0, 1, 0)": [59, 62, 65, 78, 84, 84, 94, 98, 111, 115, 125, 126, 156, 162, 166, 201, 213, 260, 262, 289, 305, 308, 310, 328, 332, 339, 340, 348, 366, 372, 400, 405, 411, 413, 443, 456, 525, 532, 565, 588, 597, 602], "q = (1, 0, 1/2) ≡ (0, 1, 1/2)": [60, 60, 75, 75, 81, 81, 92, 92, 113, 113, 126, 126, 156, 156, 191, 191, 231, 231, 278, 278, 306, 306, 328, 328, 331, 331, 339, 339, 370, 370, 402, 402, 427, 427, 437, 437, 530, 530, 570, 570, 604, 604], "q = (1/2, 1/2, 1/2)": [82, 82, 103, 103, 122, 122, 132, 132, 140, 140, 177, 177, 192, 192, 227, 227, 263, 263, 291, 291, 333, 333, 350, 350, 369, 369, 388, 388, 395, 395, 414, 414, 434, 434, 445, 445, 459, 459, 519, 519, 575, 575], "q = (1/2, 1/2, 0)": [84, 86, 97, 98, 118, 124, 131, 133, 144, 148, 169, 184, 188, 195, 218, 232, 259, 268, 287, 296, 326, 327, 342, 356, 358, 380, 384, 396, 396, 400, 408, 423, 427, 434, 441, 448, 456, 461, 512, 538, 558, 584]}, "dispersion_cm-1": {"(ζ, 0, 0)": {"ζ = 0": [0, 0, 0, 36, 53, 87, 88, 121, 124, 124, 125, 142, 142, 166, 193, 201, 216, 250, 274, 277, 285, 306, 312, 321, 333, 352, 377, 378, 383, 384, 397, 400, 418, 426, 436, 477, 507, 507, 565, 581, 583, 625], "ζ = 1/2*": [72, 93, 95, 108, 123, 125, 126, 131, 135, 155, 165, 184, 191, 192, 217, 234, 260, 269, 288, 295, 326, 328, 354, 358, 359, 369, 384, 391, 397, 404, 411, 417, 427, 432, 442, 451, 452, 460, 515, 537, 559, 583], "ζ = 1": [59, 62, 65, 78, 84, 84, 94, 98, 111, 115, 125, 126, 156, 162, 166, 201, 213, 260, 262, 289, 305, 308, 310, 328, 332, 339, 340, 348, 366, 372, 400, 405, 411, 413, 443, 456, 525, 532, 565, 588, 597, 602]}, "(0, ζ, 0)": {"ζ = 0": [0, 0, 0, 36, 53, 87, 88, 120, 124, 125, 125, 142, 142, 166, 193, 201, 222, 250, 275, 277, 285, 306, 306, 312, 321, 352, 377, 378, 383, 384, 397, 401, 418, 425, 436, 477, 507, 507, 561, 583, 590, 625], "ζ = 1/2*": [42, 50, 50, 73, 84, 86, 86, 92, 107, 123, 125, 131, 143, 172, 177, 203, 217, 270, 273, 285, 297, 300, 311, 312, 324, 349, 357, 359, 366, 394, 399, 401, 407, 415, 441, 469, 516, 524, 565, 588, 589, 613], "ζ = 1": [59, 62, 65, 78, 84, 84, 94, 98, 111, 115, 125, 126, 156, 162, 166, 201, 213, 260, 262, 289, 305, 308, 310, 328, 332, 339, 340, 348, 366, 372, 400, 405, 411, 413, 443, 456, 525, 532, 565, 588, 597, 602]}, "(0, 0, ζ)": {"ζ = 0": [0, 0, 0, 36, 62, 87, 88, 120, 124, 124, 125, 142, 166, 180, 193, 201, 216, 255, 274, 275, 277, 285, 312, 321, 333, 349, 377, 378, 383, 384, 397, 401, 418, 426, 428, 436, 507, 507, 554, 565, 625, 628], "ζ = 1/4*": [14, 25, 33, 41, 59, 87, 88, 105, 120, 123, 137, 142, 163, 179, 185, 199, 229, 253, 275, 275, 276, 283, 313, 320, 334, 345, 378, 379, 383, 384, 398, 400, 420, 427, 427, 435, 507, 507, 556, 564, 625, 627], "ζ = 1/2": [26, 26, 46, 46, 77, 77, 88, 88, 122, 122, 143, 143, 164, 164, 193, 193, 245, 245, 276, 276, 278, 278, 316, 316, 338, 338, 381, 381, 383, 383, 399, 399, 423, 423, 431, 431, 507, 507, 560, 560, 626, 626]}}, "density_of_states": {"bin_width_cm-1": 40, "percent_of_modes": [0, 5, 11, 11, 8, 4, 7, 5, 10, 11, 11, 5, 3, 4, 5, 1]}, "mean_frequency_cm-1": 298, "mean_frequency_by_element_cm-1": {"Ca": 211, "Lu": 140, "O": 399}, "debye_temperature_of_the_mean_frequency_K": 572, "widest_gap_cm-1": 0, "zero_point_energy_meV_per_atom": 55.4, "vibrational_free_energy_meV_per_atom": {"50 K": 55, "100 K": 53, "200 K": 42, "298 K": 23, "600 K": -75, "1000 K": -261}, "vibrational_entropy_J_per_K_mol_atoms": {"50 K": 1.7, "100 K": 6.0, "200 K": 15.1, "298 K": 22.6, "600 K": 38.3, "1000 K": 50.6}, "isochoric_heat_capacity_J_per_K_mol_atoms": {"50 K": 3.7, "100 K": 9.2, "200 K": 17.0, "298 K": 20.5, "600 K": 23.7, "1000 K": 24.5}, "isochoric_specific_heat_at_298_K_J_per_g_K": 0.316, "mean_on_site_force_constant_N_per_m": {"Ca": 124, "Lu": 259, "O": 161}, "rms_displacement_along_one_axis_at_298_K_Å": {"Ca": 0.089, "Lu": 0.064, "O": 0.077}, "rms_displacement_along_one_axis_at_0_K_Å": {"Ca": 0.049, "Lu": 0.029, "O": 0.055}, "rms_displacement_by_axis_at_298_K_Å": {"Ca": {"a": 0.075, "b": 0.077, "c": 0.11}, "Lu": {"a": 0.063, "b": 0.062, "c": 0.067}, "O": {"a": 0.075, "b": 0.075, "c": 0.082}}}, "structure": {"cell": {"a": 3.231, "b": 10.742, "c": 10.746}, "sites": [["Ca", "4c", 0, 0.1129, 0.25], ["Lu", "8f", 0, 0.3675, 0.074], ["O", "4a", 0, 0, 0], ["O", "4c", 0, 0.4622, 0.25], ["O", "8f", 0, 0.267, 0.6127]], "relaxed_in": "r²SCAN", "starting_structure": "a guess, made by putting other elements into a known structure and scaling its cell"}, "ground_state": {"method": "r²SCAN", "program": "dft", "energy_above_hull_meV_per_atom": 44, "magnetic_order": "none"}, "notes_on_the_results": {"notes": ["The zone's boundary is listed only where a wave doubles the cell. The softest mode there has 84% of its kinetic energy on Lu and 12% on O, and moves the atoms mostly along a.", "The spectrum has no gap wider than 6 cm⁻¹.", "The remaining notes are on the crystal's structure and ground state.", "Another structure of this formula, a measured one (COD 2002246) in space group Pnma, lies 12 meV per atom below the crystal."]}, "run_times": {"this_property": ["r²SCAN single point, 17 runs (14 atoms, 96 k-points): 17 to 29 s each on 4 vCPUs (AMD EPYC), summing to 7.0 min.", "r²SCAN single point, 99 runs: from 10 s (28 atoms, 48 k-points) to 87 s (84 atoms, 16 k-points) on 16 vCPUs, summing to 62 min.", "r²SCAN DFPT permittivity and Born charges with their ground state (14 atoms, 80 k-points, further k-points of its own for the field's response): 11 s on 16 vCPUs (AMD EPYC).", "phonopy, phonon spectrum and thermal properties from given force constants (14 atoms): 5 s on 4 vCPUs (AMD EPYC).", "phonopy, phonon density of states from given force constants (14 atoms): 3 s on 4 vCPUs (AMD EPYC).", "phonopy, phonon dispersion from given force constants (14 atoms): 2 s on 4 vCPUs (AMD EPYC).", "Together these used 17 vCPU-hours."]}}